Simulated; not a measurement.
{"step": "MoO(OH)* + H* → MoO* + H2O*", "face": "β-Mo₂N(001)", "about": "Part of a network of reactions for the thermal atomic layer deposition of Mo2N on itself. The slab was cut from the crystal at rev-vdW-DF2's lattice (a = 4.244, c = 7.987 Å), and is 10.3 Å thick, with its lowest 67% of atoms held and Mo and N outermost. In rev-vdW-DF2 it had the lowest surface energy of 12 endings with the film's own formula, of 8 low-index faces that aren't polar, each in its smallest cell. In rev-vdW-DF2's tests of this slab with Cl, CO and an adatom, a finer k-mesh than the energies' moved an energy of adsorption by up to 0.03 eV (1.3%), a wider cell (where the site was the same) by 0.01 eV (0.4%), and more held layers by 0.01 eV (0.6%), where the percentages are of those energies' mean size. In rev-vdW-DF2 3.5% of the bulk crystal's phonon modes are imaginary, down to 125i cm⁻¹, so it may distort, though this slab didn't. By that functional's static energies this ending would take up more N wherever the film is stable, so a lone fragment here binds to a face that would probably be partly covered. Vibrations are taken on a rigid slab, so by the reduced mass the stretch of a bond to one of its N, other than H's, can be a quarter or more too low. The film is taken to be this form of the crystal, though it may grow in another, or be amorphous.", "method": "Plane-wave PAW DFT in our DFT code. rev-vdW-DF2 made the structures and vibrations, from starts that learned potentials proposed, and r²SCAN+rVV10, optB88-vdW and RPBE are single points on those structures. optB88-vdW is close kin to rev-vdW-DF2, so their agreement shows little, and RPBE has no dispersion, so it binds large fragments too weakly. A star marks what is adsorbed. Each fragment is alone in its cell on a clean face, where a film that grows is crowded and rough. Energies are electronic, with no zero-point energy unless they say so. The slab is Mo72N36, with its lowest 72 atoms held, in a cell of 1.08 nm² by 25 Å, with a dipole correction. Its k-mesh is 2×2 shifted for structures and 3×3 shifted for energies, which are extrapolated from a Gaussian smearing of 0.2 eV. Each energy had a search for lower electronic states. rev-vdW-DF2's also tested for a magnet, and the other methods have spin only where it found one. Wavenumbers are with the slab held still, so by the reduced mass the stretch of a bond to one of its atoms is too low, by up to about half where that atom is much the lighter. Reactants and products are each at their lowest found, and apart, from runs that aren't among those timed here. Atoms count as bonded within 1.22 times the sum of their covalent radii plus 0.1 Å, and hollows of different stacking aren't told apart.", "search": "The learned potential PET-MAD began 18 scans and 40 guesses with the bonds half made, and refined the lowest, which it also tried at 24 other places. Another learned potential climbed from 32 copies of the lowest tops. DFT tried 3 of the lowest paths, and a lower one may exist. Moves between sites and conformers are taken to be faster than the step. One calculator jumped between all these structures, which is the likely cause of any warning on its trajectory's energy.", "known_errors": ["Against 15 barriers of small molecules on Ru, Rh, Ir and NiAl, derived from measurements (three are those of functionals that match molecular beams, one of them RPBE), the mean absolute error was 0.41 eV (46% of the mean size) in rev-vdW-DF2, 0.50 (55%) in r²SCAN+rVV10, 0.35 (39%) in optB88-vdW and 0.16 (18%) in RPBE. On average rev-vdW-DF2 put the 7 from the gas 0.56 eV (77%) too low, the 5 splittings on the surface 0.29 eV (31%) too low and the 3 recombinations 0.28 eV (22%) too high. In rev-vdW-DF2, 29 differences between them of over 0.2 eV (0.87 on average) were 58% off, and 86% had the right sign. So rev-vdW-DF2 missed our pass mark (0.2 eV and 25%, with differences under 50% off and 85% right in sign). RPBE met it. Trends between faces are barely tested. No measured case had a halogen, a precursor or a large ligand, or was on Mo or a silicide.", "In all 26 whole reactions that were checked against tabulated enthalpies (of metal halides, carbonyls and RuO₄), all four methods put the way from the gaseous precursor to the film too far uphill, by a mean 1.6 to 1.9 eV a molecule (47% to 57% of the mean size). Their spread doesn't show this error, and how it's shared among the steps is unknown.", "A random 162 steps were searched again on PET-MAD alone, about three times as hard and from another seed. In rev-vdW-DF2 its top was over 0.1 eV lower (about 14% of a typical barrier) in 24, and that much higher in 11. Only 10 of the lower ones were converged saddles that lead to the products, and those were at most 0.5 eV lower.", "As a test of the program alone, VASP made r²SCAN+rVV10 single points on the same structures for 1099 steps of smaller fragments without spin. Its barriers differed from our DFT code's by a mean 0.004 eV (0.6% of their mean size), and by at most 0.03."], "outcome": "The top is a saddle that was converged on DFT's forces, with a negative curvature along its mode. DFT relaxations from its two sides gave the structures before and after it. Those could stop at 0.05 eV/Å, so either may be a shelf and no true minimum. It's the highest point of a path of several stages, not all of which DFT followed.", "top_above_the_reactants_eV": {"rev-vdW-DF2": 2.28, "r²SCAN+rVV10": 2.37, "optB88-vdW": 2.29, "RPBE": 2.26, "range": "0.11 eV, 5% of their mean size (0.09 eV without RPBE)"}, "reaction_energy_eV": {"rev-vdW-DF2": 2.01, "r²SCAN+rVV10": 2.15, "optB88-vdW": 1.97, "RPBE": 1.86, "range": "0.29 eV, 15% of their mean size (0.18 eV without RPBE)", "signs": "agree"}, "rates": {"about": "By transition-state theory, at kT/h over the highest in free energy of the top and the two sides, with no tunnelling, diffusion or count of equivalent paths. Where two fragments meet, a constant is per site, and is to be multiplied by both coverages. The adsorbate's atoms vibrate harmonically on a rigid slab, with imaginary modes and those under 50 cm⁻¹ raised to that, which understates the entropy of what is loosely bound.", "°C": [200, 300, 400], "forward": {"rev-vdW-DF2_zero_point_change_to_the_top_eV": 0.01, "rev-vdW-DF2_prefactor_over_the_top_at_300_°C_per_s": "1.1e+13", "log10_rate_constant_per_s": {"rev-vdW-DF2": [-11.4, -7.1, -4.1], "r²SCAN+rVV10": [-12.3, -7.8, -4.7], "optB88-vdW": [-11.5, -7.2, -4.2], "RPBE": [-11.2, -6.9, -3.9], "range": [1.1, 0.9, 0.8], "range_without_RPBE": [0.9, 0.7, 0.6]}}, "backward": {"rev-vdW-DF2_zero_point_change_to_the_top_eV": -0.15, "rev-vdW-DF2_prefactor_over_the_top_at_300_°C_per_s": "7.9e+11", "log10_rate_constant_per_s": {"rev-vdW-DF2": [10.6, 10.8, 11.0], "r²SCAN+rVV10": [11.2, 11.4, 11.4], "optB88-vdW": [10.1, 10.4, 10.7], "RPBE": [9.3, 9.7, 10.1], "range": [1.9, 1.7, 1.3], "range_without_RPBE": [1.1, 1.0, 0.7]}}}, "in_rev-vdW-DF2": {"apart": {"MoO(OH)*": "Mo to 4 Mo; O to 1 Mo (×2)", "H*": "H to 4 Mo", "MoO*": "Mo to 4 Mo; O to 1 Mo", "H2O*": "O to 1 Mo"}, "along_the_path": {"before": {"eV_against_the_top_on_the_structures_mesh": -2.1, "parting_Mo1–O2_Å": 2.06, "forming_O2–H5_Å": 2.76, "bonded": "Mo to 4 Mo; O to 1 Mo (×2); H to 1 Mo"}, "top": {"eV_against_the_top_on_the_structures_mesh": 0.0, "parting_Mo1–O2_Å": 2.19, "forming_O2–H5_Å": 1.18, "bonded": "Mo to 4 Mo; O to 1 Mo (×2)"}, "after": {"eV_against_the_top_on_the_structures_mesh": -0.49, "parting_Mo1–O2_Å": 2.27, "forming_O2–H5_Å": 0.99, "bonded": "Mo to 4 Mo; O to 1 Mo (×2)"}}, "at_the_top": {"bonds_to_the_slab_Å": {"Mo1–Mo(s)": [2.62, 2.64, 2.71, 2.96], "O2–Mo(s)": [2.26], "O4–Mo(s)": [2.04]}, "own_bonds_Å": {"Mo1–O2": 2.19, "O2–H3": 0.98, "Mo1–O4": 1.8, "Mo1–H5": 2.02, "O2–H5": 1.18}, "bader_charge_e": -0.53, "bader_charges_e": {"Mo1": 0.7, "O2": -1.16, "H3": 0.59, "O4": -0.95, "H5": 0.3}, "work_function_eV": {"clean": 4.15, "with_it": 3.75}, "d_band_centre_of_the_bonded_atoms_when_clean_eV": -0.3, "largest_move_of_a_slab_atom_Å": 0.18, "wavenumbers_cm-1": "1179i 106 130 178 194 256 268 336 403 440 581 741 824 1538 3584", "structure_Å": "Mo1 0.00 0.00 1.54; O2 1.71 1.31 1.92; H3 2.27 1.75 2.59; O4 -1.27 -1.26 1.73; H5 2.00 0.19 1.71; Mo(s) -1.40 -1.41 -0.29; Mo(s) 1.65 1.62 -0.31; Mo(s) -1.26 1.53 -0.20; Mo(s) 1.53 -1.28 -0.17"}}, "doubts": ["Some of these results are doubtful; see the notes after them."], "notes_on_the_results": {"doubts": ["The top had the program's warning on its electronic state: density in vacuum."]}, "run_times": ["a search for a fragment's poses with the learned potential PET-MAD (112 atoms): 1,250 s on 16 vCPUs (AMD EPYC).", "a search for a step's saddles with the learned potential PET-MAD (113 atoms): 3,842 s on 16 vCPUs (Intel Xeon).", "rev-vdW-DF2 search for a saddle and its ends in our DFT code, with the learned potential PET-MAD choosing the steps, 2 runs (113 atoms): 1,960 to 3,060 s each on 16 vCPUs (AMD EPYC, Intel Xeon).", "rev-vdW-DF2 relaxation of a slab in our DFT code (108 atoms): 56 s on 16 vCPUs (AMD EPYC).", "rev-vdW-DF2 single point on a slab in our DFT code, with a search for lower electronic states, 3 runs (108 to 113 atoms): 35 to 487 s each on 16 vCPUs (AMD EPYC, Intel Xeon).", "r²SCAN+rVV10 single point on a slab in our DFT code, with a search for lower electronic states, 2 runs (108 to 113 atoms): 332 to 608 s each on 16 vCPUs (Intel Xeon).", "optB88-vdW single point on a slab in our DFT code, with a search for lower electronic states, 2 runs (108 to 113 atoms): 87 to 247 s each on 16 vCPUs (AMD EPYC, Intel Xeon).", "RPBE single point on a slab in our DFT code, with a search for lower electronic states, 2 runs (108 to 113 atoms): 180 to 223 s each on 16 vCPUs (Intel Xeon).", "searches for saddles and their ends with a learned potential, and not DFT (113 atoms): 29 s on one shared H100.", "rev-vdW-DF2 force constants of an adsorbate by finite differences in our DFT code (113 atoms): 1,657 s on 16 vCPUs (Intel Xeon)."]}